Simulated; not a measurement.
{"formula": "CaCo2SiP", "space_group": "I4mm", "property": "electric field gradients and quadrupole couplings", "method": {"name": "r²SCAN", "program": "dft", "known_error": "In our tests on 74 crystals, none a known magnet or with a U, 83 quadrupole couplings lay typically 10% from the measured ones, but small ones can be far off, and in four salts with nearly degenerate d orbitals Fe's Mössbauer splittings were mostly 1.6 to 3 times too large."}, "notes": ["The gradients are for atoms at rest. Vzz is the tensor's principal value of largest size. A coupling is the size of eQVzz/h, for the isotope's tabulated quadrupole moment Q (Stone, IAEA, INDC(NDS)-0833, 2021).", "The gradients are those of the magnetic state, whose order, uneven filling of the orbitals or slight distortion can give a site a gradient or an asymmetry that the structure's symmetry forbids. Where it makes a site's atoms differ, the largest is given. An NQR line leaves out the hyperfine field of that order, which would split it.", "The remaining notes are on the crystal's structure and ground state.", "r²SCAN puts the magnetic metals Cr, Fe and Co too low in energy beside many of their compounds, so one that has been made can seem unstable, most of all where that element is among its competing phases.", "r²SCAN can give a metal moments that are too large, or that the real one lacks, and can choose the wrong order."], "caution": "Some of these results are doubtful; see the notes after them.", "structure": {"cell": {"a": 3.841, "c": 9.694}, "sites": [["Ca", "2a", 0, 0, 0], ["Co", "4b", 0, 0.5, 0.2443], ["Si", "2a", 0, 0, 0.3658], ["P", "2a", 0, 0, 0.6296]], "relaxed_in": "r²SCAN", "starting_structure": "a calculated one from the Open Quantum Materials Database"}, "values": {"sites": {"Ca": {"Vzz_1e21_V_per_m2": -1.33, "asymmetry": 0.13, "isotope": "43Ca", "quadrupole_coupling_size_MHz": 1.31, "highest_NQR_line_MHz": 0.28}, "Co": {"Vzz_1e21_V_per_m2": -2.71, "asymmetry": 0.62, "Vzz_axis": "along c", "isotope": "59Co", "quadrupole_coupling_size_MHz": 27.5, "highest_NQR_line_MHz": 5.65}, "Si": {"Vzz_1e21_V_per_m2": 3.63, "asymmetry": 0.1}, "P": {"Vzz_1e21_V_per_m2": 3.84, "asymmetry": 0.04}}}, "ground_state": {"method": "r²SCAN", "program": "dft", "energy_above_hull_meV_per_atom": 21, "magnetic_order": "antiferromagnetic"}, "notes_on_the_results": {"notes": ["By Löwdin's projections, Co's d orbitals hold 8.01 electrons, and dxy + dx²−y² − (dxz + dyz)/2 − dz² is −0.16, with z along the axis of Vzz. These counts move charge from anions to cations, so they compare only between sites with like neighbours, and to about 0.03 electron. A positive imbalance makes Vzz more positive, but uneven p orbitals, which aren't counted, often outweigh it.", "At Ca, Si and P, a coarser mesh of k-points may change the gradient by up to a quarter, or by 0.04 × 10²¹ V/m² where it is small.", "The remaining notes are on the crystal's structure and ground state.", "In its magnetic order, a distortion strains the crystal by up to 0.9%, which is averaged out in the structure that is given."]}, "run_times": {"this_property": ["r²SCAN single point with electric field gradients, 2 runs (10 atoms, spin-polarised): 35 s (1,344 k-points) and 58 s (2,700 k-points) on 16 vCPUs (AMD EPYC).", "r²SCAN single point (10 atoms, 600 k-points, spin-polarised): 29 s on 16 vCPUs (AMD EPYC).", "Together these used 33 vCPU-minutes."]}}